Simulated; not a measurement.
{"fragment": "H2", "formula": "H2", "covered_by": "PF3*, 3 in the cell, or 2.9 a nm²", "face": "Ir(111)", "about": "Part of a network of reactions for the thermal atomic layer deposition of Ir on itself. The slab was cut from the crystal at rev-vdW-DF2's lattice (a = 3.859 Å), and is 11.1 Å thick, with its lowest 67% of atoms held. In rev-vdW-DF2's tests of this slab with Cl, CO and an adatom, a finer k-mesh than the energies' moved an energy of adsorption by up to 0.02 eV (1.0%), a wider cell (where the site was the same) by 0.05 eV (2.3%), and more held layers by 0.06 eV (2.9%), where the percentages are of those energies' mean size.", "method": "Plane-wave PAW DFT in our DFT code. rev-vdW-DF2 made the structures and vibrations, from starts that learned potentials proposed, and r²SCAN+rVV10, optB88-vdW and RPBE are single points on those structures. optB88-vdW is close kin to rev-vdW-DF2, so their agreement shows little. RPBE has no dispersion, so it binds large fragments too weakly, to the slab and to each other. A star marks what is adsorbed. Energies are electronic, with no zero-point energy unless they say so. PET-MAD ran with D3 dispersion. The slab is Ir96, with its lowest 64 atoms held, in a cell of 1.03 nm² by 27.5 Å, with a dipole correction. Its k-mesh is 2×2 shifted for structures and 3×3 shifted for energies, which are extrapolated from a Gaussian smearing of 0.2 eV. Each energy had a search for lower electronic states. rev-vdW-DF2's also tested for a magnet, and the other methods have spin only where it found one. In a bond or a structure the slab's atoms are marked (s) and the layer's (l), and z is from the slab's highest atom under the layer alone. Atoms count as bonded within 1.22 times the sum of their covalent radii plus 0.1 Å, and hollows of different stacking aren't told apart. Wavenumbers are with the slab held still, so by the reduced mass the stretch of a bond to one of its atoms is too low, by up to about half where that atom is much the lighter. The layer is held still too, so the stretch of a heavy atom's bond to one of its light atoms can be several times too low. The layer's copies are spectators, and whatever the equation names is added to them. Every structure has that same count, which stay whole on the slab but are arranged anew, and its energy is taken against the layer alone, as its own search arranged it, which needn't be the lowest way. What is added can squeeze the spectators into the rest of a small cell, which can cost more than on a wide face at this coverage. Only a metal atom that is added, bare or in a complex, may bond to spectators, and not if one of its ligands is their like. Any other bond to one counts as another species, and so as another step. Whether such a layer would form, or last at a process's temperature, isn't tested here.", "the_layer_alone_in_rev-vdW-DF2": {"copies_by_their_bonds": {"P to 1 Ir": 3}}, "known_errors": ["Against 9 binding energies of H, O and small molecules on Ru, Rh and Ir, derived from measurements, the mean absolute error was 0.33 eV (29% of the mean size) in rev-vdW-DF2, 0.49 (43%) in r²SCAN+rVV10, 0.33 (29%) in optB88-vdW and 0.29 (25%) in RPBE. In rev-vdW-DF2, all of them were too strong. RPBE's error is mostly that of NH₃ and two alkanes, which it binds too weakly or not at all. In rev-vdW-DF2, 7 differences between them of over 0.2 eV (0.61 on average) were 25% off, and 100% had the right sign. So rev-vdW-DF2 missed our pass mark (0.2 eV and 25%, with differences under 50% off and 85% right in sign). Trends between faces are barely tested. No measured case had a halogen, a precursor or a large ligand, or was on Mo or a compound.", "That check is of clean faces. Among spectators only two values were checked, water's binding among O on Ru and CO's barrier to burning among O on Rh (with 0.44 of a layer, against the measured 0.5), and the mean absolute error was 0.18 eV (20% of the mean size) in rev-vdW-DF2, 0.33 (37%) in r²SCAN+rVV10, 0.18 (21%) in optB88-vdW and 0.27 (30%) in RPBE. These are too few for a pass.", "A lower arrangement may exist. A fragment that is no step's reactant has seldom had such a start.", "Of 161 random states and tops on covered faces, a search twice as long from another seed found one lower by over 0.1 eV for 29 (18%), by 1.12 eV at most, and only a higher one for 25. It found one for 1 of the 2 that had none.", "In 14 random cases with no spin in the narrower cells, VASP's r²SCAN+rVV10 gave the saddles' heights over their two ends within 0.008 eV of this program's on average (1.0% of their mean size), and 0.04 eV at worst."], "search": "The learned potential PET-MAD relaxed 56 starts, and then 32 changes to the lowest. The starts brought the free molecule down onto the layer or into a hole in it, or took its poses from the clean face, so a lower form may lie behind a barrier. Some were set aside, as it broke up (2 starts). Another learned potential relaxed the lowest again. DFT relaxed 5 of the proposed structures.", "reaction": "H2(g) → H2*", "its_energy_eV": {"covered": {"rev-vdW-DF2": -0.1, "r²SCAN+rVV10": -0.1, "optB88-vdW": -0.14, "RPBE": -0.04, "range": "0.10 eV, of values near zero (0.04 eV without RPBE)", "signs": "agree"}, "clean": {"rev-vdW-DF2": -0.05, "r²SCAN+rVV10": -0.06, "optB88-vdW": -0.06, "RPBE": 0.02}}, "rise_from_the_clean_face_eV": {"rev-vdW-DF2": -0.06, "r²SCAN+rVV10": -0.04, "optB88-vdW": -0.08, "RPBE": -0.07, "range": "0.04 eV, of values near zero (0.04 eV without RPBE)", "signs": "agree"}, "in_rev-vdW-DF2": {"bonded": "it lies clear of the slab", "bonded_on_the_clean_face": "no bond to the slab", "bonds_to_the_slab_Å": "none, and the nearest contact is 3.39 Å", "own_bonds_Å": {"H1–H2": 0.75}, "bader_charge_e": -0.01, "bader_charges_e": {"H1": -0.01, "H2": -0.0}, "work_function_eV": {"the_layer_alone": 5.55, "with_it": 5.52}, "wavenumbers_cm-1": "73 107 119 142 179 4255", "to_the_nearest_spectators_Å": ["H2–F(l) 3.28", "H1–F(l) 3.54", "H1–F(l) 3.59"], "structure_Å": "H1 0.00 0.00 2.97; H2 -0.10 -0.17 3.70; F(l) -0.57 -3.32 2.92; F(l) 2.81 -2.16 2.92; F(l) -3.30 1.42 2.92"}, "run_times": ["a search for a fragment's layers with the learned potential PET-MAD (128 atoms): 2,328 s on 16 vCPUs (AMD EPYC).", "anneals by molecular dynamics, and relaxations with a learned potential, and not DFT (108 atoms): 124 s on one shared H100.", "relaxations with a learned potential, and not DFT, 2 runs (108 to 110 atoms): 2 to 3 s each on one shared H100.", "rev-vdW-DF2 relaxation of a slab in our DFT code, 10 runs (108 to 110 atoms): 72 to 513 s each on 16 vCPUs (AMD EPYC, Intel Xeon).", "rev-vdW-DF2 single point on a slab in our DFT code, with a search for lower electronic states, 3 runs (108 to 110 atoms): 36 to 1,551 s each on 16 vCPUs (AMD EPYC, Intel Xeon).", "a search for a fragment's poses with the learned potential PET-MAD (98 atoms): 132 s on 16 vCPUs (AMD EPYC).", "a search for a fragment's poses among spectators with the learned potential PET-MAD (110 atoms): 389 s on 16 vCPUs (Intel Xeon).", "r²SCAN+rVV10 single point on a slab in our DFT code, with a search for lower electronic states, 2 runs (108 to 110 atoms): 253 to 661 s each on 16 vCPUs (AMD EPYC, Intel Xeon).", "optB88-vdW single point on a slab in our DFT code, with a search for lower electronic states, 2 runs (108 to 110 atoms): 64 to 132 s each on 16 vCPUs (AMD EPYC, Intel Xeon).", "RPBE single point on a slab in our DFT code, with a search for lower electronic states, 2 runs (108 to 110 atoms): 71 to 148 s each on 16 vCPUs (AMD EPYC, Intel Xeon).", "rev-vdW-DF2 force constants of an adsorbate by finite differences in our DFT code (110 atoms): 622 s on 16 vCPUs (Intel Xeon)."]}